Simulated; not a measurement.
{"formula": "CaCuSF", "space_group": "P4/nmm", "property": "point defect", "of": {"defect": "Mg on Cu's site"}, "method": {"name": "r²SCAN supercell at one k-point, searched from several starting structures in PBEsol, corrected for its size, and set against HSE06's band edges", "program": "VASP 6.6.1, with our DFT code for the band edges and the permittivity, and pydefect 0.10.1 for the correction"}, "notes": ["Charges from +1 to −1 were calculated, in a supercell of 64 atoms whose images lie 10.7 Å apart. There, at one mean-value k-point, away from Γ, VASP relaxed eleven defect structures with PBEsol, and then, with r²SCAN, the best at each charge that the defect held. A relaxation stops, often at its first step in the second functional, once it is predicted to gain under 4 meV more in the first or 8 meV in the second, and that gain is counted. One that runs out of steps may have up to 50 meV left. The size correction (after Kumagai and Oba) uses a static permittivity of 12.2 to 14.8 by axis.", "F₂ is taken as no richer than at 1000 K and 1 bar, and all else is at 0 K.", "This Mg has its usual valence at a charge of +1, so at −1 the last electrons may be trapped on the host's atoms beside it, or lie in its own 3s shell. Only the nearest neighbours are listed, so longer bonds may be left out. HSE06 often makes so wide a gap too narrow, by a few tenths of an eV or, in the widest, by over 2 eV, so levels may lie further from one edge or both than is given, and one just inside the true gap may be missed. The edges' error also passes into the formation energies of charged states, and of those with a shallow or localised carrier.", "The remaining notes are on the crystal's structure and ground state.", "r²SCAN puts Cu's and Ag's filled d levels too high, so such a compound's gap is typically 0.6 to 1.1 eV too narrow, and can close."], "caution": "Some of these results are doubtful; see the notes after them.", "values": {"host_band_gap_eV": 2.9, "stable_charges": [1, -1], "further_charges_may_be_stable": true, "transition_levels": [{"charges": "+1/-1", "above_valence_band_eV": 2.74, "below_conduction_band_eV": 0.15}], "formation_energy_with_fermi_level_at_valence_band_top_eV": {"+1": 0.69, "-1": 6.17}, "formation_energy_with_fermi_level_in_mid_gap_eV": 2.13, "growth_for_these_energies": {"favours_the_defect": "most", "chemical_potentials_from_elements_at_0_K_eV": {"Mg": -3.02, "Cu": 0.0}, "in_equilibrium_with": ["elemental Cu", "solid CaF₂ from the Materials Project", "solid CaS from the Materials Project", "solid Cu₃S₂ (structure by analogy)", "solid MgF₂ from the Materials Project"]}}, "structure": {"origin_choice": 2, "cell": {"a": 3.784, "c": 8.382}, "sites": [["Ca", "2c", 0.25, 0.25, 0.3402], ["Cu", "2a", 0.75, 0.25, 0], ["S", "2c", 0.25, 0.25, 0.8247], ["F", "2b", 0.75, 0.25, 0.5]], "relaxed_in": "r²SCAN", "starting_structure": "a calculated one, made by putting other elements into a structure from the Materials Project or the Crystallography Open Database and relaxing it with the learned potential PET-OMat"}, "ground_state": {"method": "r²SCAN", "program": "our DFT code", "energy_above_hull_meV_per_atom": 3, "magnetic_order": "none"}, "notes_on_the_results": {"notes": ["Aligned by the mean electrostatic potential, HSE06's valence-band top lies 0.68 eV below r²SCAN's, and its conduction-band bottom 0.11 eV above r²SCAN's, whose gap is 2.11 eV with the supercell's settings. Unless it is said below, a deep level stays put while those edges move, so its depth changes by that edge's shift.", "The level (+1/−1) is where those two charges cross, but the charge 0 may be stable between them, since the search for a trapped electron found only one that has at most a quarter of its orbital on any one atom, and whose depth this method can't give. Such a carrier can still be a small polaron that one atom shares with its neighbours. By r²SCAN or r²SCAN+rVV10, with the self-interaction taken out, most that we examined had over two thirds of their orbital on seven atoms. The charge of −1 may not be stable at all, since the state at a charge of 0 may lie lower.", "At a charge of +1, it has 4 S at 2.39 Å and 4 Cu at 2.78 Å, where Cu had 4 S at 2.40 Å and 4 Cu at 2.68 Å. At a charge of −1, it has 4 S at 2.44 to 2.61 Å and 4 Cu at 2.54 to 2.93 Å, where Cu had 4 S at 2.40 Å and 4 Cu at 2.68 Å (of which 1 Cu is now 3.08 Å away), and lies 0.5 Å off the site.", "These energies put the crystal 3 meV per atom above its competing phases of other formulas, which is within the functional's error, so it is taken as level with them, which narrows the chemical potentials' range or fixes them.", "These further numbers aren't settled. A state at a charge of 0 isn't counted, since a carrier might trap itself more deeply. If it is counted, then by r²SCAN's own states, at +1, 0 and −1, the metastable (+1/0) lies 0.05 eV below the conduction-band bottom. At a charge of 0 the search for a trapped electron found one that is bound by 0.31 eV, but only 25% of it lies on its leading atom. The distortion that traps the electron costs 0.99 eV, so that its light would peak at 1.59 eV."], "on_the_method": {"known_error": "Twenty donors' levels were 0.15 eV from measured ones on average, but the seven deeper than 0.1 eV were 0.4 off and the worst 1.4; formation energies were 0.5 eV off for Schottky and Frenkel pairs, nearly all in halides, and a like calculation of neutral oxygen vacancies was 0.8 eV off."}}, "run_times": {"this_property": ["Our DFT code, r²SCAN single point (8 atoms, 72 k-points): 7 s on 4 vCPUs (AMD EPYC).", "Our DFT code, HSE06 single point (8 atoms, 72 k-points): 14 s on 16 vCPUs (AMD EPYC).", "Our DFT code, r²SCAN single point with band energies (8 atoms, 144 k-points, bands at 4 k-points): 9 s on 4 vCPUs (AMD EPYC).", "Our DFT code, r²SCAN DFPT Γ-point phonons, permittivity and Born charges with their ground state (8 atoms, 128 k-points, further k-points of its own for the field's response): 27 s on 16 vCPUs (AMD EPYC).", "pydefect, finite-size charge corrections, 13 runs: 1 to 2 s each on 4 vCPUs (AMD EPYC), summing to 17 s.", "Its runs, timed or not, include those on the perfect crystal, and any on an element, but not those behind its hull of competing phases."]}}